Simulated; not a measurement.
{"material": "amorphous Zn₆₉In₃₁ oxide", "nominal_atomic_percent": {"In": 14.39, "O": 53.6, "Zn": 32.02}, "how_its_cells_were_made": "The learned potential PET-MAD-S 1.6 cooled 6 melts of about 98 atoms (starting temperature 2800 to 2900 K) at 61 to 65 K/ps, with its pressure corrected to DFT's, to 45% of their starting temperature, and then to 300 K in a few ps. VASP, in r²SCAN+rVV10 without spin, then relaxed each glass's atoms and volume at 0 K. Springs kept the hot anions from pairing. So fast a quench leaves more disorder than a real glass has, and the composition may really crystallise or unmix.", "cell": "Number 4 of 6. One cell's values scatter about the glass's.", "atoms_in_the_cell": {"In": 14, "O": 52, "Zn": 31}, "structure": {"method": "A learned potential's quench, last relaxed in r²SCAN+rVV10 by our DFT code.", "cubic_cell_side_angstrom": 10.626, "positions_angstrom": {"In": [[5.94, 9.11, 4.33], [4.24, 1.24, 3.37], [8.37, 4.46, 6.06], [10.59, 6.4, 1.98], [5.07, 6.83, 0.65], [5.81, 8.26, 8.19], [6.54, 3.21, 0.63], [1.57, 6.33, 10.06], [8.04, 6.74, 9.98], [7.68, 6.17, 3.02], [2.02, 8.87, 2.45], [7.37, 1.53, 3.64], [7.92, 10.34, 9.19], [2.77, 1.23, 6.45]], "O": [[1.99, 5.05, 8.36], [0.74, 9.75, 3.92], [6.44, 8.51, 0.42], [1.7, 2.33, 7.86], [9.14, 10.01, 0.18], [4.35, 10.41, 5.2], [9.58, 5.34, 3.52], [7.94, 2.72, 2.06], [1.35, 0.0, 9.76], [0.83, 4.24, 5.27], [3.54, 4.72, 3.16], [9.96, 6.17, 9.34], [3.94, 8.15, 1.9], [6.12, 5.39, 1.83], [6.78, 5.15, 4.65], [8.03, 8.28, 8.5], [9.52, 9.44, 5.9], [5.76, 10.55, 2.71], [7.2, 0.14, 5.25], [7.7, 4.53, 10.03], [3.37, 5.73, 0.3], [0.54, 4.93, 0.69], [7.05, 1.62, 9.85], [8.69, 7.07, 1.33], [4.14, 10.51, 10.12], [1.44, 6.95, 3.4], [7.69, 8.21, 3.55], [4.9, 2.7, 1.89], [5.94, 6.49, 9.31], [1.11, 8.04, 8.88], [3.79, 7.99, 7.78], [1.4, 7.19, 6.23], [9.16, 0.94, 7.99], [9.54, 3.8, 7.74], [8.79, 2.52, 5.07], [10.0, 2.4, 10.35], [0.12, 2.21, 2.59], [2.1, 9.98, 6.82], [5.59, 2.5, 4.52], [9.33, 6.36, 6.21], [4.87, 3.37, 9.66], [8.65, 0.07, 2.67], [4.31, 7.64, 4.6], [4.55, 1.84, 7.3], [6.41, 7.85, 6.18], [0.93, 7.98, 0.93], [2.66, 0.27, 2.22], [6.11, 10.31, 8.13], [4.03, 4.96, 6.09], [2.45, 2.74, 0.21], [6.82, 3.75, 7.28], [2.57, 2.03, 4.54]], "Zn": [[2.54, 9.39, 8.71], [0.35, 6.15, 4.93], [8.88, 0.75, 6.13], [0.13, 9.15, 10.21], [5.75, 0.56, 6.42], [3.55, 4.0, 1.21], [5.16, 1.31, 9.19], [2.65, 4.06, 4.72], [9.22, 1.34, 1.24], [10.12, 3.44, 3.9], [5.42, 6.27, 5.53], [1.21, 0.96, 3.46], [9.71, 4.29, 9.79], [7.98, 9.08, 1.59], [9.3, 9.51, 3.98], [2.98, 3.45, 9.07], [6.02, 4.65, 8.79], [0.76, 3.06, 1.01], [0.75, 3.91, 7.2], [10.6, 6.9, 7.68], [5.23, 3.38, 6.25], [3.45, 8.77, 5.96], [3.39, 6.6, 3.23], [5.45, 4.12, 3.33], [8.13, 2.64, 8.52], [2.65, 0.83, 0.31], [0.28, 1.38, 8.91], [8.32, 8.02, 6.48], [0.76, 9.01, 5.82], [5.03, 9.78, 1.06], [2.93, 6.27, 7.16]]}}, "density": {"method": "The volume that VASP's r²SCAN+rVV10 gave after the learned potential's quench.", "known_error": "It was 4% from the measured density (root mean square) in 45 oxide glasses and dense films.", "g_per_cm3": 6.18}, "thermal_conductivity": {"method": "Calculated by the harmonic theory of Allen and Feldman, in r²SCAN+rVV10 without spin, by our plane-wave PAW DFT code. That relaxed the cell's atoms again at its volume, to 0.003 eV/Å, and found its force constants by perturbation theory, at 500 eV and Γ. They were interpolated to 4×4×4 wavevectors, with the long-ranged forces of the Born charges. A mode's diffusivity sums its couplings to the others by the heat flux, and we gave that sum's delta function a Gaussian's standard deviation of 0.97 meV, which is four spacings of the lower half of the modes. The modes have Bose–Einstein statistics, and the structure is frozen at every temperature. Anharmonicity, the long free paths of sound waves, any electrons' heat and a film's interfaces are left out.", "known_error": "It usually reads low, and it failed its check on films. For about 55 bulk oxide glasses at room temperature, it gave a median 0.8 of the measured value, and 0.65 to 1.1 for eight in ten. About a quarter of those were measured as diffusivities, which we multiplied by our own heat capacities. For 19 oxide and nitride films the median was 0.8 too, but that range was 0.5 to 1.6, and it predicted the changes between one laboratory's films no better than assuming none. In–Zn and In–Ga–Zn oxides read 0.45 to 0.75, and no oxide of Hf or Zr could be checked. Other temperatures are nearly unchecked, and the cold values can be much lower still, as Si₃N₄'s was at 100 K.", "cautions": ["Some of these results are doubtful; see the notes after them."], "at_300_k_w_per_m_k": 0.856, "along_x_y_and_z_at_300_k_w_per_m_k": [0.874, 0.867, 0.828], "by_temperature_w_per_m_k": {"100 K": 0.5, "150 K": 0.649, "200 K": 0.747, "250 K": 0.812, "300 K": 0.856, "400 K": 0.908, "500 K": 0.935, "600 K": 0.951}, "notes_on_the_results": {"cautions": ["In this cell, the Bragg reflections are near or over our limit for a glass, so there may be some crystalline order."]}}, "dielectric_response": {"method": "Perturbation theory in r²SCAN+rVV10 by our DFT code, on a shifted 2×2×2 mesh, with the ions' part from the harmonic modes at Γ. One soft mode can dominate that part in a cell.", "known_error": "These weren't themselves checked against measurements. In 356 oxide cells both constants were a median 2% above those of a method in VASP, whose static constant erred by about 25% against measured oxides. That one was 1.6 to 1.8 times too high for five of nine films with much La or Zr, and only 0.4 to 0.6 of the four highest measured constants, those of Nb₂O₅, SrTa₂O₆, LaLuO₃ and a bismuth borate.", "electronic_dielectric_constant": 4.54, "static_dielectric_constant": 13.2, "mean_born_charges_e": {"In": 3.16, "O": -2.12, "Zn": 2.13}}, "run_times": ["r²SCAN+rVV10 relaxation, perturbation theory with a field and Allen–Feldman sums in our DFT code (97 atoms): 549 s on 16 vCPUs (AMD EPYC)."]}